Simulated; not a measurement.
{"formula": "Hf3Pd12Ga", "space_group": "P4/mmm", "property": "relaxed structure and formation energy", "method": {"name": "r²SCAN", "program": "dft", "known_error": "On alloys and other crystals with few anions or none in our tests, it missed measured formation enthalpies by 0.05 eV per atom and volumes by 1.5% on average. Its competing phases and elements may have used any of our builds. Put on one zero, their energies agreed within 0.13 meV per atom in nine of ten, but about one magnetic run in fifty ended in another state."}, "notes": ["A learned potential took the relaxation's first steps, and DFT finished it. No distortion of lower symmetry was looked for, except any that an order of spins or orbitals brings, so the crystal may be unstable against one.", "The values with spin–orbit coupling rest on a further run, with no atom moved. All the others leave it out.", "The hull is built from a list of measured and predicted phases of these elements, in the same method. Most of those were relaxed by a learned potential and then loosely by DFT, which in a few left the potential's cell as it was.", "In our tests the cohesive energies of 22 transition metals missed by 0.4 eV per atom on average, and a compound carries its elements' errors in proportion.", "The states at the Fermi level are averaged over about 0.1 eV.", "A label such as Hf1 counts that element's sites, in the structure's order.", "The formation energy is relative to hcp Hf, fcc Pd (ferromagnetic in r²SCAN, unlike the real metal; the moments lower that metal by about 10 meV per Pd atom) and α-Ga.", "Our list of phases has no other structure of this formula, so none was compared."], "structure": {"cell": {"a": 3.966, "c": 15.773}, "sites": [["Hf", "1a", 0, 0, 0], ["Hf", "2g", 0, 0, 0.2564], ["Pd", "1c", 0.5, 0.5, 0], ["Pd", "1d", 0.5, 0.5, 0.5], ["Pd", "2h", 0.5, 0.5, 0.2518], ["Pd", "4i", 0, 0.5, 0.1258], ["Pd", "4i", 0, 0.5, 0.3779], ["Ga", "1b", 0, 0, 0.5]], "relaxed_in": "r²SCAN", "before_relaxation": {"source": "a guess, made by putting other elements into another crystal's structure, and relaxing or resizing it with learned potentials", "space_group": "P4/mmm", "cell": {"a": 3.964, "c": 15.8}, "sites": [["Hf", "1a", 0, 0, 0], ["Hf", "2g", 0, 0, 0.2549], ["Pd", "1c", 0.5, 0.5, 0], ["Pd", "1d", 0.5, 0.5, 0.5], ["Pd", "2h", 0.5, 0.5, 0.2515], ["Pd", "4i", 0, 0.5, 0.1256], ["Pd", "4i", 0, 0.5, 0.3773], ["Ga", "1b", 0, 0, 0.5]]}}, "values": {"formation_energy_eV_per_atom": -0.801, "energy_above_hull_meV_per_atom": 0, "cohesive_energy_eV_per_atom": 5.25, "band_gap_eV": 0.0, "states_at_fermi_level_per_eV_per_atom": 0.13, "unenhanced_sommerfeld_coefficient_mJ_per_K2_per_mol_of_atoms": 0.3, "density_g_per_cm3": 12.59, "volume_Å3_per_atom": 15.51, "magnetic_order": "none", "formation_energy_with_spin_orbit_eV_per_atom": -0.799, "band_gap_with_spin_orbit_eV": 0.0, "states_at_fermi_level_with_spin_orbit_per_eV_per_atom": 0.13, "dimensions_of_bonding": 3, "is_polar": false, "nearest_neighbours_Å": {"Hf–Pd": 2.76, "Pd–Ga": 2.76, "Pd–Pd": 2.76}, "neighbours": {"Hf1 and Hf2": "12 Pd at 2.76 to 2.86 Å [cuboctahedron]", "Pd1 and Pd3": "4 Hf at 2.80 to 2.81 Å and 8 Pd at 2.81 Å [cuboctahedron]", "Pd2": "8 Pd at 2.76 Å and 4 Ga at 2.80 Å [cuboctahedron]", "Pd4": "8 Pd (4 at 2.80 and 4 at 2.81 Å) and 4 Hf (2 at 2.81 and 2 at 2.86 Å) [cuboctahedron]", "Pd5": "2 Hf at 2.76 Å, 8 Pd (2 at 2.76, 4 at 2.80 and 2 at 2.81 Å) and 2 Ga at 2.76 Å [cuboctahedron]", "Ga": "12 Pd (8 at 2.76 and 4 at 2.80 Å) [cuboctahedron]"}, "shortest_distances_of_other_pairs_Å": {"Hf–Ga": 3.84, "Hf–Hf": 3.97, "Ga–Ga": 3.97}, "lowest_mixture_of_other_formulas": [{"formula": "Hf2Pd9Ga", "space_group": "P4/mmm", "share_of_atoms": 0.75, "formation_energy_eV_per_atom": -0.768, "structure_is_from": "Alexandria"}, {"formula": "HfPd3", "space_group": "P6_3/mmc", "share_of_atoms": 0.25, "formation_energy_eV_per_atom": -0.881, "structure_is_from": "the Materials Project"}], "energy_above_that_mixture_meV_per_atom": -5}, "notes_on_the_results": {"notes": ["The relaxed crystal is itself among the listed phases, one built by analogy with a form of Hf₃Pd₁₂Al.", "No lower state came from starting with parallel spins."]}, "run_times": {"relaxation_and_ground_state": ["The learned potential PET-MAD, first guess at the structure, which DFT may not use (16 atoms): 10 s on 4 vCPUs (Intel Xeon).", "r²SCAN single point, 2 runs (16 atoms): 14 s (32 k-points, spin-polarised) and 14 s (243 k-points, light settings) on 4 vCPUs (AMD EPYC).", "r²SCAN single point, 3 runs (16 atoms): from 11 s (243 k-points, spin-polarised, light settings) to 20 s (864 k-points) on 16 vCPUs, summing to 47 s.", "r²SCAN relaxation (16 atoms, 196 k-points, 4 steps): 11 s on 16 vCPUs (AMD EPYC).", "r²SCAN single point with band energies (16 atoms, 196 k-points, bands at 111 k-points): 17 s on 16 vCPUs (AMD EPYC).", "r²SCAN single point with density of states (16 atoms, 98 k-points, 784-point k-mesh for the density of states): 18 s on 16 vCPUs (AMD EPYC).", "r²SCAN+SOC single point with density of states (16 atoms, 98 k-points, 784-point k-mesh for the density of states): 45 s on 16 vCPUs (AMD EPYC).", "Together these used 39 vCPU-minutes."]}}